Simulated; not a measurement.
{"formula": "Ge2B2O5", "space_group": "P1", "property": "electronic permittivity and Born charges", "method": {"name": "HSE06 perturbation theory, with the ions held, on the structure from r²SCAN", "program": "dft", "known_error": "In our tests of HSE06 on 19 crystals without moments, the electronic permittivity was typically 2% from the measured one, and at worst 35% too low."}, "notes": ["The indices and the reflectance, at normal incidence, hold well below the gap and above the vibrations, and the polarisability is by Clausius and Mossotti's relation. A single permittivity is a mean over directions, and the single index and the reflectance follow from the mean electronic permittivity. The principal indices are listed lowest first, and the birefringence is their spread.", "Tensors have x along a and y in the plane of a and b, and a Born tensor is that of the atom at its site's listed position, with a row for each direction of the field. An element's sites are numbered in the structure's order.", "The structure's stability wasn't tested in HSE06.", "The remaining notes are on the crystal's structure and ground state.", "The gap in r²SCAN is typically 20 to 30% too narrow, by our tests."], "caution": "Some of these results are doubtful; see the notes after them.", "structure": {"cell": {"a": 6.598, "b": 7.088, "c": 7.686, "alpha": 76.7, "beta": 77.34, "gamma": 72.99}, "sites": [["Ge", "1a", 0, 0, 0], ["Ge", "1a", 0.0089, 0.0048, 0.5608], ["Ge", "1a", 0.1964, 0.4767, 0.3283], ["Ge", "1a", 0.5742, 0.9686, 0.8607], ["Ge", "1a", 0.6972, 0.4609, 0.6096], ["Ge", "1a", 0.7679, 0.4244, 0.1838], ["B", "1a", 0.0496, 0.6087, 0.7993], ["B", "1a", 0.1962, 0.2749, 0.699], ["B", "1a", 0.2046, 0.3166, 0.0078], ["B", "1a", 0.5095, 0.8182, 0.4039], ["B", "1a", 0.5388, 0.1186, 0.1699], ["B", "1a", 0.5529, 0.1175, 0.4889], ["O", "1a", 0.0129, 0.235, 0.0799], ["O", "1a", 0.0551, 0.1361, 0.7403], ["O", "1a", 0.0743, 0.4855, 0.6781], ["O", "1a", 0.1238, 0.5327, 0.96], ["O", "1a", 0.3227, 0.229, 0.8467], ["O", "1a", 0.3331, 0.2558, 0.521], ["O", "1a", 0.3383, 0.2793, 0.1468], ["O", "1a", 0.4924, 0.9245, 0.2339], ["O", "1a", 0.5086, 0.62, 0.4498], ["O", "1a", 0.542, 0.9111, 0.531], ["O", "1a", 0.6438, 0.1731, 0.2977], ["O", "1a", 0.6868, 0.1083, 0.9946], ["O", "1a", 0.686, 0.139, 0.6125], ["O", "1a", 0.9134, 0.4036, 0.3877], ["O", "1a", 0.9455, 0.8077, 0.7632]], "relaxed_in": "r²SCAN", "starting_structure": "a guess, made by putting other elements into another crystal's structure, and relaxing or resizing it with learned potentials"}, "values": {"electronic_permittivity": 3.54, "refractive_index": 1.88, "principal_refractive_indices": [1.857, 1.886, 1.9], "birefringence": 0.043, "reflectance_below_the_gap": 0.094, "electronic_polarisability_Å3_per_formula_unit": 12.0, "electronic_permittivity_tensor": [[3.54, -0.04, 0.02], [-0.04, 3.49, 0.05], [0.02, 0.05, 3.59]], "born_charges_e": [{"site": "Ge1", "mean": 2.53, "tensor": [[2.46, 0.11, 0.3], [0.34, 2.58, 0.43], [0.34, 0.34, 2.55]]}, {"site": "Ge2", "mean": 2.42, "tensor": [[2.23, 0.11, -0.25], [-0.03, 2.35, -0.14], [-0.09, -0.25, 2.69]]}, {"site": "Ge3", "mean": 2.82, "tensor": [[3.24, 0, 0.03], [0.08, 2.33, 0.16], [0.04, 0.13, 2.88]]}, {"site": "Ge4", "mean": 2.9, "tensor": [[2.97, -0.22, 0.03], [-0.3, 2.63, 0.13], [0.1, 0.23, 3.12]]}, {"site": "Ge5", "mean": 2.55, "tensor": [[2.35, -0.43, 0.1], [-0.55, 2.74, -0.21], [0.21, -0.41, 2.56]]}, {"site": "Ge6", "mean": 2.56, "tensor": [[2.43, 0.09, 0.14], [-0.23, 2.54, 0.43], [-0.15, 0.51, 2.71]]}, {"site": "B1", "mean": 2.53, "tensor": [[0.94, -0.21, 0.71], [-0.49, 4.13, -0.14], [0.86, 0.1, 2.52]]}, {"site": "B2", "mean": 2.51, "tensor": [[2.74, 0.33, 0.12], [0.21, 2.24, -0.28], [-0.23, -0.02, 2.55]]}, {"site": "B3", "mean": 2.55, "tensor": [[2.87, -0.17, -0.16], [0.13, 2.03, 0.34], [0.26, -0.06, 2.76]]}, {"site": "B4", "mean": 2.44, "tensor": [[1.14, 0.27, 0.27], [0.74, 3.7, -0.43], [0.25, -0.35, 2.48]]}, {"site": "B5", "mean": 2.52, "tensor": [[2.53, -0.39, 0.04], [-0.16, 2.52, 0.32], [-0.5, 0.2, 2.52]]}, {"site": "B6", "mean": 2.58, "tensor": [[2.91, -0.27, 0.06], [-0.04, 2.22, -0.07], [0.37, 0.17, 2.6]]}, {"site": "O1", "mean": -2.11, "tensor": [[-1.99, -0.28, 0.36], [-0.03, -2.87, -0.67], [0.46, -1.12, -1.47]]}, {"site": "O2", "mean": -2.1, "tensor": [[-1.76, -0.79, -0.26], [-0.65, -1.73, -0.15], [-0.15, 0.27, -2.82]]}, {"site": "O3", "mean": -1.96, "tensor": [[-1.41, 0.04, -0.28], [-0.03, -2.57, -0.64], [-0.33, -0.62, -1.91]]}, {"site": "O4", "mean": -1.9, "tensor": [[-1.28, 0.32, -0.32], [0.22, -2.16, 0.69], [-0.44, 0.45, -2.27]]}, {"site": "O5", "mean": -2.06, "tensor": [[-2.17, 0.95, -0.16], [0.59, -1.97, -0.38], [-0.19, -0.28, -2.05]]}, {"site": "O6", "mean": -2.06, "tensor": [[-2.07, 0.89, -0.03], [0.67, -1.81, 0.3], [0.15, 0.28, -2.29]]}, {"site": "O7", "mean": -2.01, "tensor": [[-2.06, 0.81, -0.38], [0.53, -2.04, -0.55], [-0.38, -0.7, -1.93]]}, {"site": "O8", "mean": -1.85, "tensor": [[-1.08, -0.11, -0.03], [-0.27, -1.99, 0.68], [0.15, 0.67, -2.48]]}, {"site": "O9", "mean": -2.04, "tensor": [[-1.58, 0.46, -0.6], [0.24, -2.8, 0.71], [-0.39, 0.41, -1.73]]}, {"site": "O10", "mean": -1.95, "tensor": [[-1.42, -0.57, -0.36], [-0.77, -2.62, -0.4], [-0.48, -0.41, -1.81]]}, {"site": "O11", "mean": -1.94, "tensor": [[-1.86, -0.69, 0.15], [-0.59, -1.59, 0.16], [0.15, 0.23, -2.37]]}, {"site": "O12", "mean": -2.06, "tensor": [[-2.88, -0.02, -0.24], [0, -1.31, -0.57], [-0.05, -0.74, -2.0]]}, {"site": "O13", "mean": -2.28, "tensor": [[-2.6, -0.29, 0.29], [0, -2.12, 0.02], [0.01, 0.49, -2.11]]}, {"site": "O14", "mean": -2.38, "tensor": [[-3.21, -0.14, 0.23], [-0.01, -1.2, -0.41], [-0.13, 0, -2.72]]}, {"site": "O15", "mean": -2.21, "tensor": [[-1.45, 0.21, 0.24], [0.41, -3.21, 0.68], [0.16, 0.47, -1.97]]}]}, "ground_state": {"method": "r²SCAN", "program": "dft", "energy_above_hull_meV_per_atom": 100, "magnetic_order": "none"}, "notes_on_the_results": {"notes": ["Those differ slightly, which adds to the error of any difference between the runs, and can by itself fail a check.", "The field's k-mesh was a little too coarse. So HSE06's response is corrected by two thirds of the change that r²SCAN shows from that mesh to a converged one, since HSE06's electronic permittivity changed by about that share in our tests. Uncorrected, the mean electronic permittivity is 3.51."]}, "run_times": {"this_property": ["HSE06 single point (27 atoms, 8 k-points): 15 s on 16 vCPUs (AMD EPYC).", "HSE06 DFPT permittivity and Born charges with their ground state (27 atoms, 8 k-points): 16 min on 16 vCPUs (Intel Xeon).", "r²SCAN DFPT permittivity and Born charges with their ground state (27 atoms, 8 k-points): 2.5 min on 16 vCPUs (Intel Xeon).", "r²SCAN DFPT permittivity and Born charges with their ground state (27 atoms, 36 k-points, further k-points of its own for the field's response): 39 s on 16 vCPUs (Intel Xeon).", "Together these used 5.2 vCPU-hours."]}}